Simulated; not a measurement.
{"formula": "Li2TeO4", "space_group": "P4_122", "property": "refractive index and optical absorption", "method": {"name": "r²SCAN by independent particles, moved to HSE06's gap, without excitons, local fields, phonons or spin–orbit coupling", "program": "dft", "known_error": "In our tests on 54 crystals with direct gaps over 1.2 eV, it missed the refractive index measured below the gap by 3% on average, while Abbe numbers were about a quarter too high, and absorption near the edge was often only half the measured."}, "notes": ["If p, d or f levels of Te form a band edge, spin–orbit coupling mixes them, which can brighten a weak or forbidden transition, though not one that parity forbids.", "The remaining notes are on the crystal's structure and ground state.", "The gap in r²SCAN is typically 20 to 30% too narrow, by our tests."], "structure": {"cell": {"a": 6.036, "c": 8.305}, "sites": [["Li", "4a", 0, 0.2076, 0], ["Li", "4c", 0.2455, 0.2455, 0.375], ["Te", "4b", 0.5, 0.2299, 0], ["O", "8d", 0.0309, 0.2683, 0.7446], ["O", "8d", 0.2751, 0.4808, 0.9841]], "relaxed_in": "r²SCAN", "starting_structure": "a calculated one from the Materials Project"}, "values": {"refractive_index_at_long_wavelengths": 1.79, "electronic_permittivity": 3.21, "refractive_index_at_589_nm": 1.82, "refractive_index_at_589_nm_by_polarisation": {"across c": 1.82, "along c": 1.81}, "birefringence_at_long_wavelengths": 0.012, "birefringence_at_589_nm": 0.012, "abbe_number": 40, "onset_of_direct_absorption_at_1_per_μm_eV": 4.74, "onset_above_band_gap_eV": 0.31, "onset_of_direct_absorption_at_10_per_μm_eV": 5.17, "direct_absorption_at_589_nm_per_μm": 0, "efficiency_of_an_ideal_solar_cell_0.5_μm_thick_by_direct_absorption_percent": 0.0}, "ground_state": {"method": "r²SCAN", "program": "dft", "energy_above_hull_meV_per_atom": 0, "magnetic_order": "none"}, "notes_on_the_results": {"notes": ["Every transition is moved up by 1.16 eV, which makes the least direct gap 4.43 eV, as in HSE06. That is also its band gap.", "The transition across r²SCAN's least direct gap, at Γ, is weak: its Kane energy 2|p|²/m is 0.02 eV, as a mean over polarisations (0.00 across c and 0.07 along c). The first transition at that point whose mean Kane energy is 1 eV or more lies 0.35 eV higher.", "Direct absorption that is under 1 per μm, but can still matter in a thick piece, begins at the least direct gap of 4.43 eV.", "The polarisations' onsets lie close together: their spread, from where one reaches 1 per μm to where all do, is 0.01 eV.", "Up to 11 eV, the mean ε₂, smoothed, has peaks of 1.8 at 5.8 eV and 1.3 at 7.9 eV.", "The onsets share the error of HSE06's gap. In our tests on crystals other than halides to which it gave 4 to 6 eV, HSE06 missed 14 measured band gaps by 0.4 eV on average, nearly always too narrow, and 28 edges of absorption by as much, either way."]}, "run_times": {"this_property": ["HSE06 single point with band energies (28 atoms, 3×3×3 k-mesh, bands at 5 k-points): 30 s on 16 vCPUs (AMD EPYC).", "r²SCAN single point with independent-particle optics, 2 runs (28 atoms, 64 k-points): 25 s (1 k-point for the optics, 41 empty bands) and 8.4 min (72 empty bands) on 4 vCPUs (AMD EPYC).", "Together these used 43 vCPU-minutes."]}}